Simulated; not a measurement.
{"material": "amorphous SiO₂/largely crystalline HfO₂ with an oxide layer of 75% Sr and 25% In", "family": "dipole layers between amorphous silica and largely crystalline hafnia", "design": {"dopant": "Sr", "codopant": "In", "share": 25}, "added_cations_1e14_per_cm2": {"In": 1.81, "Sr": 5.44}, "method": "Learned potentials made this structure. NEP89 quenched the two films, and PET-MAD relaxed them, and then, with every mass set to 25 u, melted the middle of the stack at 5000 K, held it at 3200 K for 4.5 ps, cooled it to 1400 K in 9 ps and then to 100 K, and relaxed it. r²SCAN at 500 eV (PAW, Γ point, dipole correction) then relaxed it for up to 12 steps, towards 0.12 eV/Å. Atoms tagged 0 stayed where the potentials put them, and those tagged 2 moved as one body. The undoped stacks' and crystalline oxides' values were calculated beforehand in the DFT code, with the same PAW files. A threshold shift is the vacuum step of a blank, which is the same stack with a layer of HfO₂, less this stack's.", "check_against_measurements": "This method missed its check: for six elements, differences between mean shifts were 0.32 V off, where 0.25 was allowed and predicting no change gives 0.44. That supports a large change's direction, and not its size. The other quantities are unchecked. No measured shift was compared for In. Measured with Sr alone, in other stacks: the most negative of five caps of unknown dose (Kirsch et al., Applied Physics Letters, 2008), whose shifts were 0.25 to 0.6 V in size (Sivasubramani et al., VLSI Symposium 2007).", "limits": "There is no silicon channel, gate metal or fixed charge, and the layer was put at the interface by hand. The potentials have no explicit long-range electrostatics. PET-MAD's energies favour large dipoles more than r²SCAN's do, so it probably exaggerates differences between layers. The slab's free faces can set its gap. The melt's height is fixed by an assumed volume for each oxide, which the added thickness mostly repeats.", "note": "This is one small glass. Its step scatters from glass to glass by 0.6 to 1.2 V, depending on the layer, so only the mean of many is a prediction. A state's shares are as the DFT code divides it among the atoms, and another division would give other shares.", "zero_of_the_shifts": "The blank only adds HfO₂ to HfO₂, which should shift nothing, yet its vacuum step lies 0.26 ± 0.05 V from that of the stack with no layer, for an unknown cause. So the zero of these shifts is unsure by about that much, and those from the blank were mostly more negative than the measured ones.", "threshold_shift_of_all_cells_V": {"mean": -1.067, "standard_error": 0.08, "cells": 127, "mean_from_the_stack_with_no_layer": -0.805}, "r2SCAN": {"vacuum_step_hafnia_less_silica_eV": -1.255, "slab_gap_eV": 3.898, "highest_filled_state_shares": {"Si": 0.06, "O": 0.93, "Hf": 0.0, "In": 0.0, "Sr": 0.01}, "lowest_empty_state_shares": {"Si": 0.06, "O": 0.6, "Hf": 0.05, "In": 0.26, "Sr": 0.04}, "threshold_shift_V": -1.049, "largest_force_left_eV_per_angstrom": 0.12, "dopants": {"In": {"effective_coordination_number": 5.2, "oxygen_bond_angstrom": 2.138, "share_of_its_oxygens_on_Si": 0.7, "share_of_its_oxygens_on_Hf": 0.3}, "Sr": {"effective_coordination_number": 5.01, "oxygen_bond_angstrom": 2.524, "share_of_its_oxygens_on_Si": 0.68, "share_of_its_oxygens_on_Hf": 0.44}}, "Si_O_Si_bridges": 39, "oxygens_on_one_Si": 18, "O_O_bonds": 0}, "structure_from_the_learned_potentials": {"cell_angstrom": [10.5, 10.5, 29.0], "elements": "Si O Si Si Si O O Si O O Si O O O O O Si O Si O O O O Si O Si Si O O O O Si O O O Si Si Si O O O Si Si Si Si O Si O O O O O O Si O O Si O O O O O O O O O Si O O Si O O Hf Hf O O O O Hf O Hf O O O O O O O Hf O O O O Hf Hf O O O Hf Hf O O Hf Hf O O O Hf O O O O O O O Hf Hf O Hf O O O O O O O O Hf O Hf O Hf Hf O O Hf O Hf O Hf O Hf Hf O O In O Sr Sr In Sr O Sr O Sr O Sr O O O O", "tags": "00010100000110000111010101100011010000111011011010101100001101001110101121222121112211121121222212212221221122112221221111221112121121122122111111111111111111111", "positions_angstrom": [[4.517, 4.554, 6.129], [3.075, 4.313, 6.822], [4.161, 9.939, 6.146], [6.921, 6.204, 13.69], [8.043, 7.101, 6.212], [4.211, 0.711, 10.182], [4.951, 3.144, 5.472], [3.866, 0.668, 8.627], [1.1, 3.578, 8.489], [8.564, 9.489, 8.577], [5.426, 1.963, 6.489], [9.838, 9.386, 10.904], [2.796, 1.55, 12.349], [9.339, 2.092, 8.217], [1.422, 2.11, 6.382], [8.844, 5.83, 5.615], [1.598, 0.598, 6.962], [8.392, 6.776, 13.66], [4.224, 1.558, 11.584], [7.576, 0.253, 10.732], [9.036, 8.365, 6.274], [1.183, 9.344, 12.843], [6.899, 2.22, 7.055], [0.279, 3.688, 14.948], [2.257, 0.732, 8.441], [2.229, 8.237, 13.45], [8.359, 9.439, 10.182], [7.51, 6.721, 7.709], [4.508, 1.939, 7.843], [8.569, 0.456, 6.32], [7.952, 5.462, 11.01], [6.884, 6.612, 10.867], [5.689, 4.797, 7.236], [0.285, 1.19, 11.97], [2.621, 10.382, 5.927], [6.006, 6.187, 8.008], [9.541, 4.578, 6.331], [8.461, 1.982, 6.836], [3.652, 9.063, 13.683], [5.835, 6.189, 9.628], [7.494, 8.106, 10.591], [9.264, 9.726, 7.11], [10.396, 10.126, 12.262], [5.086, 6.263, 16.211], [1.624, 3.633, 6.936], [1.067, 2.433, 14.163], [1.358, 2.301, 12.513], [5.227, 0.574, 5.674], [2.328, 6.918, 12.574], [0.638, 4.596, 6.071], [9.305, 3.878, 14.238], [5.017, 7.252, 7.287], [6.795, 4.577, 13.836], [4.718, 10.224, 13.992], [9.304, 4.631, 7.964], [4.519, 5.859, 5.138], [5.155, 7.275, 5.661], [0.322, 10.137, 7.155], [1.097, 5.083, 14.941], [6.283, 9.808, 14.327], [6.736, 7.377, 5.277], [3.891, 5.264, 15.595], [4.384, 8.617, 5.239], [4.37, 9.854, 7.785], [6.023, 6.598, 12.322], [9.68, 3.559, 10.375], [7.736, 3.301, 14.273], [8.979, 3.137, 5.814], [4.042, 7.426, 16.703], [10.008, 3.449, 8.849], [1.484, 3.812, 12.05], [6.119, 6.746, 15.052], [3.711, 2.815, 22.342], [1.949, 6.314, 19.653], [8.954, 1.404, 21.857], [3.713, 1.442, 23.816], [1.964, 3.933, 22.04], [7.427, 10.036, 16.891], [0.212, 2.818, 22.337], [7.39, 7.734, 20.242], [5.348, 1.267, 19.663], [7.239, 2.713, 15.701], [5.46, 1.404, 21.856], [3.709, 6.702, 23.787], [5.792, 2.499, 17.988], [0.242, 7.708, 20.103], [0.205, 2.284, 20.135], [1.966, 9.189, 22.028], [5.485, 6.505, 19.704], [5.082, 0.542, 12.576], [7.212, 4.263, 23.861], [0.269, 5.126, 19.932], [3.708, 4.26, 23.862], [0.215, 8.073, 22.308], [5.46, 5.411, 23.426], [8.96, 3.93, 22.045], [1.869, 10.196, 18.456], [3.718, 9.499, 23.846], [8.964, 0.148, 23.434], [0.239, 8.925, 18.195], [5.46, 3.93, 22.05], [0.214, 4.263, 23.855], [7.214, 8.069, 22.312], [2.2, 6.383, 16.165], [0.211, 6.702, 23.78], [5.457, 6.658, 21.834], [3.771, 10.467, 20.094], [9.035, 6.367, 19.665], [5.469, 9.187, 22.031], [1.964, 6.662, 21.83], [3.733, 2.54, 20.143], [1.655, 5.147, 17.783], [7.209, 1.445, 23.818], [0.216, 9.5, 23.846], [0.214, 1.444, 23.807], [8.774, 1.338, 19.824], [3.716, 8.07, 22.31], [7.209, 6.703, 23.789], [7.314, 3.876, 18.309], [3.801, 5.402, 19.566], [8.863, 2.523, 18.254], [1.918, 7.637, 18.002], [8.956, 6.659, 21.831], [7.218, 9.5, 23.851], [7.138, 2.665, 20.176], [7.129, 5.27, 19.76], [4.815, 0.162, 17.91], [1.963, 5.411, 23.419], [9.03, 5.011, 18.058], [7.209, 2.816, 22.343], [1.874, 2.377, 18.152], [7.466, 9.102, 18.611], [8.961, 5.41, 23.421], [3.613, 7.819, 20.151], [8.952, 7.735, 18.072], [5.467, 0.148, 23.435], [1.968, 1.406, 21.855], [0.188, 3.676, 18.35], [8.964, 9.188, 22.029], [1.967, 0.148, 23.432], [5.629, 8.161, 18.535], [2.15, 1.262, 19.772], [3.717, 9.057, 18.525], [9.438, 10.12, 19.155], [7.605, 2.27, 13.042], [6.08, 0.997, 16.342], [0.146, 3.069, 16.404], [8.645, 8.606, 15.258], [7.316, 3.083, 10.695], [7.329, 0.261, 12.779], [3.651, 4.93, 12.635], [4.882, 2.991, 11.454], [10.156, 5.476, 12.053], [9.2, 10.058, 13.364], [3.758, 3.792, 17.796], [7.035, 0.128, 19.84], [1.588, 0.848, 16.056], [0.028, 9.577, 16.428], [4.26, 0.726, 15.19], [5.82, 5.472, 17.475], [1.721, 7.865, 14.965]]}, "structure_after_r2SCAN": {"cell_angstrom": [10.5, 10.5, 29.0], "elements": "Si O Si Si Si O O Si O O Si O O O O O Si O Si O O O O Si O Si Si O O O O Si O O O Si Si Si O O O Si Si Si Si O Si O O O O O O Si O O Si O O O O O O O O O Si O O Si O O Hf Hf O O O O Hf O Hf O O O O O O O Hf O O O O Hf Hf O O O Hf Hf O O Hf Hf O O O Hf O O O O O O O Hf Hf O Hf O O O O O O O O Hf O Hf O Hf Hf O O Hf O Hf O Hf O Hf Hf O O In O Sr Sr In Sr O Sr O Sr O Sr O O O O", "tags": "00010100000110000111010101100011010000111011011010101100001101001110101121222121112211121121222212212221221122112221221111221112121121122122111111111111111111111", "positions_angstrom": [[4.517, 4.554, 6.129], [3.075, 4.313, 6.822], [4.161, 9.939, 6.146], [6.946, 6.04, 13.62], [8.043, 7.101, 6.212], [4.272, 0.647, 10.154], [4.951, 3.144, 5.472], [3.866, 0.668, 8.627], [1.1, 3.578, 8.489], [8.564, 9.489, 8.577], [5.426, 1.963, 6.489], [9.82, 9.224, 10.903], [2.815, 1.446, 12.243], [9.339, 2.092, 8.217], [1.422, 2.11, 6.382], [8.844, 5.83, 5.615], [1.598, 0.598, 6.962], [8.419, 6.607, 13.531], [4.258, 1.513, 11.532], [7.593, 0.184, 10.7], [9.036, 8.365, 6.274], [1.169, 9.281, 12.885], [6.899, 2.22, 7.055], [0.287, 3.46, 14.814], [2.257, 0.732, 8.441], [2.253, 8.097, 13.273], [8.351, 9.358, 10.168], [7.51, 6.721, 7.709], [4.508, 1.939, 7.843], [8.569, 0.456, 6.32], [7.948, 5.392, 10.919], [6.877, 6.542, 10.834], [5.689, 4.797, 7.236], [0.32, 1.052, 11.77], [2.621, 10.382, 5.927], [6.006, 6.187, 8.008], [9.541, 4.578, 6.331], [8.461, 1.982, 6.836], [3.706, 8.907, 13.391], [5.8, 6.158, 9.617], [7.452, 8.048, 10.569], [9.264, 9.726, 7.11], [10.404, 10.033, 12.206], [5.15, 5.98, 16.08], [1.624, 3.633, 6.936], [1.03, 2.239, 13.969], [1.365, 2.179, 12.342], [5.227, 0.574, 5.674], [2.219, 6.857, 12.28], [0.638, 4.596, 6.071], [9.295, 3.726, 14.191], [5.017, 7.252, 7.287], [6.801, 4.428, 13.814], [4.68, 10.1, 13.851], [9.304, 4.631, 7.964], [4.519, 5.859, 5.138], [5.155, 7.275, 5.661], [0.322, 10.137, 7.155], [1.114, 4.849, 14.788], [6.249, 9.714, 14.255], [6.736, 7.377, 5.277], [3.968, 5.024, 15.382], [4.384, 8.617, 5.239], [4.37, 9.854, 7.785], [6.022, 6.466, 12.284], [9.681, 3.515, 10.373], [7.742, 3.142, 14.201], [8.979, 3.137, 5.814], [4.105, 7.118, 16.622], [10.008, 3.449, 8.849], [1.502, 3.692, 11.891], [6.185, 6.605, 14.988], [3.809, 2.309, 22.148], [2.043, 5.858, 19.46], [9.052, 0.898, 21.663], [3.811, 0.937, 23.623], [2.061, 3.427, 21.846], [7.477, 9.675, 16.779], [0.31, 2.312, 22.144], [7.503, 7.261, 20.05], [5.432, 0.805, 19.484], [7.264, 2.45, 15.588], [5.557, 0.898, 21.662], [3.806, 6.197, 23.594], [5.868, 2.07, 17.819], [0.329, 7.247, 19.914], [0.308, 1.82, 19.952], [2.064, 8.684, 21.834], [5.569, 6.043, 19.493], [5.122, 0.52, 12.53], [7.309, 3.757, 23.667], [0.37, 4.667, 19.757], [3.806, 3.755, 23.669], [0.312, 7.567, 22.115], [5.557, 4.905, 23.232], [9.058, 3.424, 21.852], [1.94, 9.753, 18.295], [3.815, 8.993, 23.653], [9.062, -0.358, 23.24], [0.311, 8.494, 18.022], [5.557, 3.425, 21.856], [0.311, 3.757, 23.661], [7.312, 7.564, 22.119], [2.267, 6.072, 16.007], [0.308, 6.197, 23.586], [5.555, 6.152, 21.64], [3.872, 10.007, 19.923], [9.117, 5.916, 19.469], [5.566, 8.682, 21.837], [2.061, 6.157, 21.636], [3.827, 2.08, 19.947], [1.767, 4.728, 17.59], [7.306, 0.939, 23.624], [0.313, 8.994, 23.653], [0.311, 0.938, 23.614], [8.869, 0.883, 19.638], [3.813, 7.564, 22.116], [7.306, 6.197, 23.595], [7.426, 3.401, 18.112], [3.887, 4.937, 19.351], [8.978, 2.068, 18.062], [1.961, 7.209, 17.816], [9.053, 6.153, 21.637], [7.316, 8.994, 23.658], [7.244, 2.205, 19.98], [7.208, 4.813, 19.547], [4.861, -0.257, 17.717], [2.061, 4.905, 23.225], [9.128, 4.565, 17.886], [7.306, 2.311, 22.15], [1.96, 1.941, 17.95], [7.562, 8.659, 18.454], [9.059, 4.905, 23.227], [3.684, 7.347, 19.948], [9.04, 7.294, 17.873], [5.564, -0.357, 23.241], [2.065, 0.9, 21.661], [0.294, 3.246, 18.195], [9.061, 8.682, 21.835], [2.064, -0.357, 23.238], [5.723, 7.756, 18.408], [2.249, 0.818, 19.575], [3.793, 8.616, 18.334], [9.516, 9.66, 18.995], [7.617, 2.194, 12.907], [6.11, 0.615, 16.19], [0.218, 2.756, 16.231], [8.688, 8.417, 15.097], [7.322, 3.014, 10.59], [7.342, 0.197, 12.731], [3.611, 4.89, 12.382], [4.888, 2.956, 11.376], [10.178, 5.402, 11.977], [9.22, 10.039, 13.324], [3.845, 3.358, 17.528], [7.126, -0.319, 19.671], [1.563, 0.514, 15.832], [0.099, 9.178, 16.264], [4.161, 0.51, 15.084], [5.864, 5.117, 17.294], [1.933, 7.595, 14.791]]}, "run_times": ["melt and quench of 2 cells with the learned potential PET-MAD, 64 runs (161 atoms): 3,834 to 8,552 s each on 4 vCPUs (AMD EPYC).", "r²SCAN relaxation, 128 runs (161 atoms): 103 to 1,333 s each on 16 vCPUs (AMD EPYC, Intel Xeon).", "HSE06 single point, 4 runs (161 atoms): 414 to 574 s each on 16 vCPUs (AMD EPYC)."]}